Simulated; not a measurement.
{"formula": "YMg5Ir", "space_group": "Cmcm", "property": "Mössbauer parameters", "of": {"nucleus": "193Ir"}, "method": {"name": "r²SCAN", "program": "dft", "known_error": "These runs use's own PAW data, which differ from the ground state's."}, "notes": ["Spin–orbit coupling is left out, which can move the gradients at and beside Ir. In our tests it moved some heavy elements' by next to nothing, and Bi's in Bi₂Se₃ by over half.", "Where the asymmetry is near 1, the signs and Vzz's axis say little."], "values": {"sites": {"Ir": {"isomer_shift_mm_per_s": 1.42, "quadrupole_splitting_mm_per_s": 1.88, "Vzz_1e21_V_per_m2": 10.6, "asymmetry": 0.99}}}, "structure": {"cell": {"a": 4.268, "b": 10.018, "c": 14.235}, "sites": [["Y", "4c", 0, 0.112, 0.25], ["Mg", "4a", 0, 0, 0], ["Mg", "8f", 0, 0.2963, 0.5755], ["Mg", "8f", 0, 0.3967, 0.1439], ["Ir", "4c", 0, 0.813, 0.25]], "relaxed_in": "r²SCAN", "starting_structure": "a guess, made by putting other elements into another crystal's structure, and relaxing or resizing it with learned potentials"}, "ground_state": {"method": "r²SCAN", "program": "dft", "energy_above_hull_meV_per_atom": 3, "magnetic_order": "none"}, "notes_on_the_results": {"notes": ["The parameters are for atoms at rest. Velocities are for the γ ray of 73 keV. The splitting has the sign of eQVzz, for the ground level's tabulated quadrupole moment Q of +751 mb (Stone, IAEA, INDC(NDS)-0833, 2021).", "At Ir, a coarser mesh of k-points changes the quadrupole splitting by 0.08 mm/s.", "At Ir the asymmetry is so near 1 that the quadrupole splitting and Vzz have no sign.", "By Löwdin's projections in the DFT code, Ir's d orbitals hold 8.58 electrons, and dxy + dx²−y² − (dxz + dyz)/2 − dz² is −0.03, with z along the axis of Vzz. These counts move charge from anions to cations, so they compare only between sites with like neighbours, and to about 0.03 electron. A positive imbalance makes Vzz more positive, but uneven p orbitals, which aren't counted, often outweigh it.", "The isomer shift is against Ir metal, from the density at the nucleus by a straight line that is fitted to the measured shifts of 7 sites. So few sites make the known error itself unsure, and five of them are complex ions, which we calculated in salts of our own choice."]}, "run_times": {"this_property": ["r²SCAN single point with electric field gradients (14 atoms, 768 k-points): 89 s on 4 vCPUs (Intel Xeon).", "r²SCAN single point with electric field gradients on a coarser k-mesh as a check (14 atoms, 324 k-points): 86 s on 4 vCPUs (Intel Xeon).", "r²SCAN single point (14 atoms, 324 k-points): 16 s on 16 vCPUs (AMD EPYC).", "Together these used 16 vCPU-minutes."]}}